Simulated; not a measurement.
{"formula": "Rh5GaAl4", "space_group": "P4/mmm", "property": "plasma frequency and Fermi velocity", "method": {"name": "r²SCAN", "program": "The DFT code and BoltzTraP2 26.3.1", "known_error": "In our tests on 28 metals, its plasma frequencies missed the measured ones by 13% in the median and were mostly too high, most of all in the magnets Fe and FeSn, at 1.7 and 2.6 times the measured."}, "notes": ["The sums over the Fermi surface are at 300 K, without spin–orbit coupling. The plasma frequency is Drude's, unscreened. All electrons are taken to have one mean free path λ, which isn't calculated. Correlations that make electrons heavier are left out."], "caution": "Some of these results are doubtful; see the notes after them.", "structure": {"cell": {"a": 2.982, "c": 14.911}, "sites": [["Rh", "1a", 0, 0, 0], ["Rh", "2g", 0, 0, 0.1995], ["Rh", "2g", 0, 0, 0.3991], ["Ga", "1d", 0.5, 0.5, 0.5], ["Al", "2h", 0.5, 0.5, 0.0998], ["Al", "2h", 0.5, 0.5, 0.2991]], "relaxed_in": "r²SCAN", "starting_structure": "a calculated one from the Alexandria database"}, "values": {"plasma_frequency_eV": 4.6, "rms_fermi_velocity_1e5_m_per_s": 6.79, "resistivity_times_mean_free_path_1e-16_ohm_m2": 18.4, "lowest_plasma_frequency_eV": 4.5, "highest_plasma_frequency_eV": 4.64, "resistivity_times_mean_free_path_along_best_axis_1e-16_ohm_m2": 18.0, "resistivity_times_mean_free_path_along_worst_axis_1e-16_ohm_m2": 19.2}, "ground_state": {"method": "r²SCAN", "program": "dft", "energy_above_hull_meV_per_atom": 0, "magnetic_order": "none"}, "notes_on_the_results": {"notes": ["The plasma frequency is 4.64 eV in the ab plane and 4.50 along c, with a root mean square of 4.60. On their own k-mesh, these sums have 0.23 states per eV and atom at the Fermi level.", "The resistivity times λ is 18.0 × 10⁻¹⁶ Ω m² in the ab plane and 19.2 along c, with a harmonic mean of 18.4.", "A check of the slopes at some points suggests that the interpolation makes the plasma frequency about 4% too low."]}, "run_times": {"this_property": ["r²SCAN single point with band energies (10 atoms, 507 k-points, bands at 70 k-points): 16 s on 4 vCPUs (AMD EPYC).", "r²SCAN single point with band energies, 28 runs (10 atoms, 507 k-points): from 9 s (bands at 387 k-points) to 25 s (bands at 1,112 k-points) on 16 vCPUs (AMD EPYC), summing to 7.8 min.", "BoltzTraP2, band interpolation and Boltzmann transport, 5 runs (10 atoms): from 7 s (8 bands, 70 irreducible k-points) to 47 s (9 bands, 2,530 irreducible k-points) on 4 vCPUs (AMD EPYC), summing to 93 s.", "BoltzTraP2, band interpolation and Boltzmann transport, 2 runs (10 atoms, 9 bands): 4.4 min (6,672 irreducible k-points) and 21 min (13,776 irreducible k-points) on 32 vCPUs.", "Together these used 16 vCPU-hours."]}}